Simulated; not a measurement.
{"material": "amorphous B₅₀Si₂₉Zn₁₄P₇ oxide", "nominal_atomic_percent": {"B": 18.9, "O": 62.19, "P": 2.65, "Si": 10.96, "Zn": 5.29}, "how_its_cells_were_made": "The learned potential PET-MAD-S 1.6 cooled 6 melts of about 100 atoms (starting temperature 3700 to 4300 K) at 100 to 120 K/ps, with its pressure corrected to DFT's, to 45% of their starting temperature, and then to 300 K in a few ps. VASP, in r²SCAN+rVV10 without spin, then relaxed each glass's atoms and volume at 0 K. Springs kept the hot anions from pairing. So fast a quench leaves more disorder than a real glass has, and the composition may really crystallise or unmix.", "caution": "Some of these results are doubtful; see the notes after them.", "cells": 6, "density": {"method": "The volume that VASP's r²SCAN+rVV10 gave after the learned potential's quench.", "known_error": "It was 4% from the measured density (root mean square) in 45 oxide glasses and dense films.", "g_per_cm3": 2.41}, "thermal_conductivity": {"method": "Calculated by the harmonic theory of Allen and Feldman, in r²SCAN+rVV10 without spin, by our plane-wave PAW DFT code. That relaxed each cell's atoms again at its volume, to 0.003 eV/Å, and found its force constants by perturbation theory, at 500 eV and Γ. They were interpolated to 4×4×4 wavevectors, with the long-ranged forces of the Born charges. A mode's diffusivity sums its couplings to the others by the heat flux, and we gave that sum's delta function a Gaussian's standard deviation of 1.7 to 1.8 meV, which is four spacings of the lower half of the modes. The modes have Bose–Einstein statistics, and the structure is frozen at every temperature. Anharmonicity, the long free paths of sound waves, any electrons' heat and a film's interfaces are left out.", "known_error": "It usually reads low, and it failed its check on films. For about 55 bulk oxide glasses at room temperature, it gave a median 0.8 of the measured value, and 0.65 to 1.1 for eight in ten. About a quarter of those were measured as diffusivities, which we multiplied by our own heat capacities. For 19 oxide and nitride films the median was 0.8 too, but that range was 0.5 to 1.6, and it predicted the changes between one laboratory's films no better than assuming none. In–Zn and In–Ga–Zn oxides read 0.45 to 0.75, and no oxide of Hf or Zr could be checked. Other temperatures are nearly unchecked, and the cold values can be much lower still, as Si₃N₄'s was at 100 K.", "numerical_tests": "In tests on three to fourteen oxide cells each, other k-points, a higher cutoff or HSE06 moved the value at 300 K by under 2%. Twice the atoms moved Al₂O₃'s by 2%, and SiO₂'s by −1 ± 8%. VASP's force constants, with our own sum, agreed within 3% in two cells.", "cautions": ["Some of these results are doubtful; see the notes after them."], "at_300_k_w_per_m_k": 0.622, "its_standard_error_over_the_cells": 0.02, "by_cell_at_300_k_w_per_m_k": {"1": 0.684, "2": 0.658, "3": 0.59, "4": 0.57, "5": 0.57, "6": 0.659}, "thermal_diffusivity_at_300_k_mm2_per_s": 0.352, "by_temperature_w_per_m_k": {"100 K": 0.328, "150 K": 0.435, "200 K": 0.514, "250 K": 0.574, "300 K": 0.622, "400 K": 0.693, "500 K": 0.743, "600 K": 0.777}, "notes_on_the_results": {"cautions": ["In cell 3, some interpolated modes away from Γ are imaginary, and are left out."]}}, "minimum_thermal_conductivity": {"method": "Cahill and Pohl's formula, for comparison, with the speeds of sound from Voigt's averages of VASP's r²SCAN+rVV10 elastic constants. For those a learned potential proposed how the ions follow a strain.", "known_error": "For about 75 oxides and nitrides, the value at 300 K was a median 1.0 times the measured one, and 0.7 to 1.6 for eight in ten. Such cells' Young's moduli average about a fifth under the measured ones, so the speeds are probably a tenth low.", "longitudinal_and_transverse_speeds_km_per_s": [4.57, 2.74], "at_300_k_w_per_m_k": 0.9, "at_high_temperature_w_per_m_k": 0.99}, "thermodynamics": {"method": "Our harmonic sums over the same r²SCAN+rVV10 modes of our DFT code, at constant volume.", "known_error": "They weren't checked against measurements. They leave out anharmonicity, expansion, the glass transition and the configurational entropy.", "heat_capacity_j_per_g_k": {"100 K": 0.292, "150 K": 0.427, "200 K": 0.544, "250 K": 0.645, "300 K": 0.732, "400 K": 0.871, "500 K": 0.971, "600 K": 1.04}, "vibrational_entropy_at_300_k_j_per_k_and_mole_of_atoms": 14.8, "zero_point_energy_mev_per_atom": 112.0}, "vibrations": {"method": "Our sums over the same harmonic r²SCAN+rVV10 modes and Allen–Feldman diffusivities of our DFT code, with the cells pooled. A participation ratio is 1 where all atoms share a mode's energy equally.", "known_error": "They weren't checked against measurements. In four cells of various glasses, VASP's wavenumbers agreed within about 5 cm⁻¹ (root mean square). So small a cell describes the lowest band poorly, and overstates a localised mode's participation ratio.", "columns": ["per cent of the modes", "their mean diffusivity in mm²/s", "per cent of the conductivity at 300 K", "their mean participation ratio at Γ", "per cent of the infrared intensity at Γ, by the Born charges of every cell"], "by_wavenumber_per_cm": {"0 to 100": [8.6, 0.593, 25.1, 0.33, 0.2], "100 to 200": [12.5, 0.429, 25.7, 0.35, 0.7], "200 to 300": [9.4, 0.371, 15.5, 0.37, 0.7], "300 to 400": [9.4, 0.336, 12.5, 0.4, 1.9], "400 to 500": [8.8, 0.257, 7.8, 0.39, 3.9], "500 to 600": [7.2, 0.204, 4.3, 0.33, 4.1], "600 to 700": [8.4, 0.182, 3.6, 0.24, 4.4], "700 to 800": [5.5, 0.212, 2.2, 0.29, 3.5], "800 to 900": [4.0, 0.139, 0.8, 0.21, 3.8], "900 to 1000": [3.8, 0.127, 0.5, 0.17, 6.2], "1000 to 1100": [5.4, 0.155, 0.7, 0.15, 16.3], "1100 to 1200": [5.0, 0.177, 0.6, 0.16, 14.4], "1200 to 1300": [3.4, 0.151, 0.2, 0.11, 12.0], "1300 to 1400": [3.9, 0.249, 0.3, 0.14, 14.4], "1400 to 1500": [3.5, 0.282, 0.2, 0.12, 10.7], "1500 to 1600": [1.1, 0.145, 0.0, 0.05, 2.1], "1600 to 1700": [0.1, 0.038, 0.0, 0.03, 0.2], "1900 to 2000": [0.1, 0.01, 0.0, 0.02, 0.2], "2000 to 2100": [0.1, 0.032, 0.0, 0.02, 0.3]}}, "dielectric_response": {"method": "Perturbation theory in r²SCAN+rVV10 by our DFT code, on a shifted 2×2×2 mesh, with the ions' part from the harmonic modes at Γ. One soft mode can dominate that part in a cell, so these are medians over every cell.", "known_error": "These weren't themselves checked against measurements. In 356 oxide cells both constants were a median 2% above those of a method in VASP, whose static constant erred by about 25% against measured oxides. That one was 1.6 to 1.8 times too high for five of nine films with much La or Zr, and only 0.4 to 0.6 of the four highest measured constants, those of Nb₂O₅, SrTa₂O₆, LaLuO₃ and a bismuth borate.", "electronic_dielectric_constant": 2.29, "static_dielectric_constant": 4.54, "mean_born_charges_e": {"B": 2.25, "O": -1.58, "P": 3.46, "Si": 3.27, "Zn": 1.96}}, "notes_on_the_results": {"caution": ["In these cells, as last relaxed in r²SCAN+rVV10 by our DFT code, boron has only two neighbours within 2 Å at 2 of 114 sites. The learned potential's fast quench often leaves such atoms, which a real glass needn't have. In r²SCAN+rVV10, cells with them typically have a harmonic mode at 1,800 to 2,100 cm⁻¹, which cells without them lack."]}, "run_times": ["r²SCAN+rVV10 relaxation, perturbation theory with a field and Allen–Feldman sums in our DFT code, 6 runs (97 to 102 atoms): 403 to 465 s each on 16 vCPUs (AMD EPYC)."]}